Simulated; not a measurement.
{"formula": "TiAl3", "space_group": "I4/mmm", "property": "dilute substitutional solute", "of": {"solute": "Bi"}, "method": {"name": "r²SCAN supercell, relaxed in a fixed cell and corrected for its strain", "program": "dft", "known_error": "In pure non-magnetic metals, plain r²SCAN missed 22 measured heats of solution by 0.13 eV on average and up to 0.5, 32 changes of volume by 0.6 Å³ and up to 3.8, with transition metals' the worst, and 18 bindings with a vacancy by 0.07 eV and up to 0.2, and all three heats at saturation were 0.3 to 0.7 eV too high; no compound was checked."}, "notes": ["One atom of Bi took the place of one of Al or Ti in a supercell of 80 atoms that repeats every 8.6 Å, and the atoms were relaxed in the fixed cell. Each of seven unlike sites was calculated.", "An element's sites are numbered in the order in which the structure lists them."], "values": {"replaces": "Al", "site": ["Al", "4d", 0, 0.5, 0.25], "heat_of_solution_from_its_element_eV": 1.19, "chemical_potential_of_the_replaced_atom_for_that_heat_from_its_element_eV": -0.34, "heat_of_solution_at_saturation_eV": 1.19, "change_of_volume_Å3_per_solute_atom": 11.1}, "structure": {"cell": {"a": 3.853, "c": 33.607}, "sites": [["Ti", "4e", 0, 0, 0.0583], ["Ti", "4e", 0, 0, 0.3135], ["Al", "4c", 0, 0.5, 0], ["Al", "4d", 0, 0.5, 0.25], ["Al", "4e", 0, 0, 0.1873], ["Al", "4e", 0, 0, 0.4377], ["Al", "8g", 0, 0.5, 0.1236]], "relaxed_in": "r²SCAN", "starting_structure": "a calculated one from the Materials Cloud three-dimensional crystals database, as copied in the data set Massive Atomic Diversity"}, "ground_state": {"method": "r²SCAN", "program": "dft", "energy_above_hull_meV_per_atom": 0, "magnetic_order": "none"}, "notes_on_the_results": {"notes": ["Its heat of solution on Al2 is 1.19 eV, counted from rhombohedral Bi (space group R-3m). That is for the growth of the host that favours the solute most, with a chemical potential, counted from the element at 0 K, of −0.34 eV for Al, in equilibrium with solid TiAl₂ from the Materials Project. The heat would be 1.40 eV on Al5, 1.54 eV on Al3, 2.01 eV on Al4, 2.15 eV on Al1, 2.82 eV on Ti2 and 2.93 eV on Ti1, in the growth that favours each. So those differences needn't be site preferences. The Bi prefers the site of Al2 to that of Ti2 by 2.66 eV where the host is grown poorest in Al, and the site of Al2 to that of Ti2 by 1.29 eV where it is poorest in Ti. None of the compounds of Bi that were calculated would form first in that growth, so the heat at saturation is the same. The higher the heat at saturation, the less dissolves.", "With the Bi on Al2, relaxing moves the nearest atoms: 8 Al by 0.15 Å outwards on average; 4 Ti by 0.02 Å outwards. The Bi stays on the site, and as nearest neighbours has 8 Al at 2.86 to 3.02 Å and 4 Ti at 2.90 Å. By the cell's stress and the host's bulk modulus, each atom of Bi would swell the crystal by 11.1 Å³, or 71% of a mean atom's volume. For the fixed cell's strain, 0.02 eV has been taken off its energy there. For a large misfit, larger cells changed the heats by up to 0.2 eV in our three tests, and may change them by more. This state has no moments, and no run started with one on the solute.", "On Al5 the Bi would change the volume by +11.8 Å³, and has 8 Al at 2.87 to 3.04 Å and 4 Ti at 2.88 to 2.95 Å. On Al3 it would change the volume by +11.8 Å³, and has 4 Ti at 2.76 Å and 8 Al at 2.98 Å. On Al4 it would change the volume by +12.9 Å³, and has 4 Ti at 2.77 Å and 8 Al at 2.95 Å. On Al1 it would change the volume by +12.5 Å³, and has 4 Ti at 2.80 Å and 8 Al at 2.85 to 2.99 Å. On Ti2 it would change the volume by +18.6 Å³, and has 12 Al at 2.87 to 3.02 Å.", "No site between the atoms was calculated. Each cell was relaxed again after the Bi had been pushed 0.3 Å off its place, so that no symmetry could hold it. That gained no more than 0.02 eV. A lower form may still have been missed. Zero-point motion and the entropy of vibrations are left out."]}, "run_times": {"this_property": ["Choice of a supercell: 3 s on 16 vCPUs (AMD EPYC).", "r²SCAN single point, 17 runs: from 40 s (16 atoms, 700 k-points) to 4.9 min (80 atoms, 140 k-points) on 16 vCPUs (AMD EPYC), summing to 43 min.", "r²SCAN relaxation in a fixed cell, 21 runs (80 atoms, 18 k-points): from 39 s (4 steps) to 85 s (5 steps) on 16 vCPUs (AMD EPYC), summing to 23 min.", "Together these used 18 vCPU-hours.", "Its runs, timed or not, include those on the perfect crystal, but not any shared ones behind its elements' energies and its competing phases."]}}